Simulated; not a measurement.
{"formula": "BaYAgTe2S", "space_group": "Cmcm", "property": "band gap", "method": {"name": "HSE06, without phonons or spin–orbit coupling, but for the values that name the coupling", "program": "dft", "known_error": "In our tests on 80 compounds of Cu or Ag, HSE06 missed the measured gap by 0.35 eV on average, and was usually too narrow."}, "notes": ["HSE06's band edges were sought on its k-mesh, at points where the ground state's bands lie at or near their edges, and where its own levels pointed to a narrower gap. So a place that symmetry doesn't fix is usually taken from those bands, and is only rough.", "The change that spin–orbit coupling makes to the gap is from HSE06 made self-consistent with it.", "Coordinates of k are in the reciprocal axes of the conventional cell."], "values": {"band_gap_eV": 1.55, "gap_type": "indirect", "valence_top_at": "Γ", "conduction_bottom_at": "zone-boundary point k = (0, 1, 0)", "least_direct_gap_eV": 2.1, "least_direct_gap_at": "near k = (0, 0.33, 0)", "band_gap_with_spin_orbit_eV": 1.37, "least_direct_gap_with_spin_orbit_eV": 1.93}, "structure": {"cell": {"a": 4.404, "b": 14.74, "c": 10.723}, "sites": [["Ag", "4c", 0, 0.4791, 0.25], ["Ba", "4c", 0, 0.7298, 0.25], ["Y", "4a", 0, 0, 0], ["Te", "8f", 0, 0.3577, 0.0528], ["S", "4c", 0, 0.0692, 0.25]], "relaxed_in": "r²SCAN+rVV10", "starting_structure": "a calculated one from the Open Quantum Materials Database"}, "ground_state": {"method": "r²SCAN+rVV10", "program": "dft", "energy_above_hull_meV_per_atom": 37, "band_gap_eV": 1.15, "band_gap_with_spin_orbit_eV": 1.01, "magnetic_order": "none"}, "run_times": {"this_property": ["HSE06 single point with band energies, 2 runs (12 atoms): 15 s (12 k-points, bands at 1 k-point) and 32 s (48 k-points, bands at 2 k-points) on 16 vCPUs (AMD EPYC).", "HSE06+SOC single point with band energies (12 atoms, 12 k-points, bands at 1 k-point): 81 s on 32 vCPUs (AMD EPYC).", "Together these used 56 vCPU-minutes."]}}